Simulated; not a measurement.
{"formula": "Bi2Se2S", "space_group": "Pnma", "property": "large polarons", "method": {"name": "r²SCAN+rVV10, by Fröhlich's model and Feynman's solution of it, from the band masses, the Born charges and the vibrations at Γ, with the response to a field in r²SCAN", "program": "dft", "known_error": "In our tests on six simple semiconductors and halides, the electrons' coupling lay within 20% of the value that follows from measurements in five (listed by Devreese, arXiv:cond-mat/0004497) and was half of it in CuCl (whose measured phonon we took from memory), and holes, edges of d or f bands and compounds of Pb, Bi or Po weren't tested."}, "notes": ["Spin–orbit coupling is left out. Where an edge is made of the levels of Bi or Se, other than s levels, it can change that carrier's mass severalfold, and the other values change with the mass.", "Masses are in electron masses, at the polar phonons' energy from each band edge, and α is the Fröhlich coupling. The model leaves out short-range forces, which can trap a carrier whatever its α.", "Here k is in the reciprocal vectors of the cell that is given.", "The remaining notes are on the crystal's structure and ground state.", "Without spin–orbit coupling, the gap in r²SCAN+rVV10 of a compound of Pb, Bi or Po can be far wider than the real one, as it is in PbTe and Bi₂Te₃.", "With spin–orbit coupling a gap in r²SCAN+rVV10 is usually too narrow, so it needn't be nearer the real one than the gap without."], "caution": "Some of these results are doubtful; see the notes after them.", "structure": {"cell": {"a": 11.651, "b": 4.084, "c": 11.366}, "sites": [["Bi", "4c", 0.0131, 0.25, 0.1656], ["Bi", "4c", 0.3387, 0.25, 0.9627], ["Se", "4c", 0.0526, 0.25, 0.6337], ["Se", "4c", 0.2217, 0.25, 0.2994], ["S", "4c", 0.3815, 0.25, 0.5546]], "relaxed_in": "r²SCAN+rVV10", "starting_structure": "a calculated one from the Materials Project"}, "values": {"electron_frohlich_coupling": 1.23, "electron_polaron_binding_meV": 27, "electron_polaron_mass_m_e": null, "hole_frohlich_coupling": 1.2, "hole_polaron_binding_meV": 25, "hole_polaron_mass_m_e": 1.0, "mean_longitudinal_polar_phonon_meV": 21}, "ground_state": {"method": "r²SCAN+rVV10", "program": "dft", "energy_above_hull_meV_per_atom": 9, "magnetic_order": "none"}, "notes_on_the_results": {"notes": ["ε∞ is 14.20 and ε₀ is 68.6, and 1/ε∞ − 1/ε₀, as a mean over directions, is 0.0540. The longitudinal polar modes that screen most lie between 13 and 32 meV.", "Electrons, at Γ: the conductivity mass is 0.46, and α uses ⟨√m⟩² = 0.79. Summed over the polar modes, α is 1.23, and with a mean phonon of 22 meV the length √(ħ/2mω) is 14.9 Å. The polaron is bound by 27.0 meV, and its mass is 0.64. With the band's anisotropy, the coupling adds to the polaron's mass, to first order, as α = 1.87 would in a round band. By direction and band, the masses run from about 0.21 to 5.4 or more, so one mass stands for them only roughly. The band is no ellipsoid, and by a rough estimate its warping could change the polaron's mass by over a fifth. So the polaron's mass counts as no value.", "Holes, at a point near k = (0, 0, 0.2): the conductivity mass is 0.79, and α uses ⟨√m⟩² = 0.73. Summed over the polar modes, α is 1.20, and with a mean phonon of 21 meV the length √(ħ/2mω) is 15.9 Å. The polaron is bound by 25.3 meV, and its mass is 1.0. By direction and band, the masses run from about 0.45 to 1.6 or more, so one mass stands for them only roughly.", "Each band within 0.12 eV of an edge is calculated out to 0.4 Å⁻¹ from it, and interpolated smoothly between the calculated directions. The conductivity mass is from the carriers' mean squared speed in those bands, by Boltzmann's weights. Their kT is set to two fifths of the phonons' energy, so that a parabolic band's current would be carried at that energy.", "For the coupling and the range of masses, a band is taken as a parabola in each direction, which understates α and the polaron's mass where it flattens further out. Where it doesn't reach the phonons' energy, the parabola is fitted where it comes nearest to that, and is rough. In the coupling, a split-off band counts by its Boltzmann factor at 300 K, or is left out if it's over 0.04 eV away and flat in some direction. A polaron's mass is the conductivity mass times the factor that Feynman's whole solution gives for the ellipsoid that best fits its band.", "The lowest vibration at Γ, at 14 cm⁻¹, is too near zero to tell whether the crystal would distort.", "With so narrow a calculated gap, ε∞ and a light band's mass can be far off, and the polarons' values with them.", "The remaining notes are on the crystal's structure and ground state.", "The crystal lies 9 meV per atom above another structure of this formula, one built by analogy with a form of Bi₂Te₂S, in space group R-3m.", "The ground state's band edges weren't searched for again with spin–orbit coupling, so its gap with that may be too wide."]}, "run_times": {"this_property": ["r²SCAN+rVV10 finite-difference Γ-point phonons with their ground state (20 atoms, 40 k-points): 11 s on one H100 GPU.", "r²SCAN DFPT permittivity and Born charges with their ground state (20 atoms, 40 k-points, further k-points of its own for the field's response): 9.6 min on 4 vCPUs (Intel Xeon 6975P-C).", "r²SCAN+rVV10 single point with band energies, 3 runs (20 atoms, 20 k-points): from 17 s (bands at 16 k-points) to 46 s (bands at 106 k-points) on 16 vCPUs (Intel Xeon), summing to 84 s.", "r²SCAN+rVV10 single point with band energies, 2 runs (20 atoms, 20 k-points): 24 s (bands at 1 k-point) and 33 s (bands at 8 k-points) on 4 vCPUs (Intel Xeon).", "r²SCAN+rVV10 single point with band energies (20 atoms, 20 k-points, bands at 169 k-points): 34 s on 16 vCPUs (Intel Xeon).", "Together these used 74 vCPU-minutes and 11 s of an H100."]}}